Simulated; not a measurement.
{"material": "amorphous SrO on GaAs", "family": "amorphous insulators on silicon, germanium and other cubic channels", "design": {"channel": "GaAs", "host": "Sr", "guest": null, "share": 0.2, "nitrogen": 0}, "what": "one periodic stack of amorphous SrO and GaAs(001), with two interfaces", "formula": "Ga48Sr63As40O75", "method": "A stack is periodic, with two abrupt interfaces on GaAs(001), and has no native oxide, interlayer, hydrogen or fixed charge. Both of the channel's faces end in Ga. The insulator has just enough extra anions to take the electrons of the faces' cut bonds. The insulator was melted and quenched between the faces by the learned potential PET-MAD, with every mass set to 25 u, under restraints that keep the channel whole, its back bonds free of anions, the anions apart and the film unpolarised. Then r²SCAN relaxed it for up to about eight steps at one k-point, with the channel's inner planes held, and lined up the two sides by the potentials at their atoms. The insulator's edges are medians over 6 cells of the glass alone, which PET-MAD quenched and r²SCAN relaxed. They are from PBE0 with 1/ε∞ of exact exchange, in one snapshot of PET-MAD's zero-point and 300 K vibrations. The channel's edges are HSE06's at r²SCAN's lattice, with the valence edge raised as spin–orbit coupling raises r²SCAN's. The code is our DFT code, but for the channel's lattice and spin–orbit shift and the glass's ε∞, which are VASP's.", "check_against_measurements": {"summary": "This method failed its check, against internal photoemission from one group on 12 channels and photoemission from seven groups on silicon. Between channels, a change in the insulator's conduction edge over the channel's valence edge was 0.68 eV off (root mean square), where 0.5 was allowed and predicting no change gives 0.70. A change of insulator was 0.69 eV off for electrons, against 0.64, and 0.87 for holes, against 0.92. Without silica, both were about twice as far off as predicting no change. Against internal photoemission, the conduction edges of insulators other than silica lay 0.5 eV too low on silicon, on average, and 0.5 eV too high on germanium. Barriers for holes were 0.7 eV too high on average, and Al₂O₃'s and HfO₂'s on silicon 0.9 to 2.3 eV too high. Nine of the alloy channels weren't compared, SiGe among them. The channel's gap, which the barrier for electrons subtracts, is unchecked, as are the density, the permittivity and the bonds.", "properties": {}}, "caveats": ["The potential feels no long-range field, and it sets where the ions near the interface end up, and so the interface's dipole. Melting eight pairs again in r²SCAN moved their mean barriers by up to 0.7 eV, and the standard errors leave that out.", "A stack has a gap if r²SCAN gives it over 0.3 eV at its one k-point. The others are averaged in, and the mean is unsound if they are the majority.", "By our own rule, a cell is partly crystallised if its cations' strongest Bragg peak is over half a perfect crystal's. Glassy ones have 0.15 to 0.4 of it, and some lie between.", "The hybrid's gaps of these glasses can miss those of real films by about 2 eV either way. Silica's is 9.9 eV against a measured 8.9 (Afanas'ev and Stesmans, 2000)."], "this_stack": {"electron_barrier_ev": 1.042, "hole_barrier_ev": 1.851, "r2scan_gap_at_one_k_point_ev": 1.453}, "mean_of_all_stacks": {"electron_barrier_ev": 1.093, "hole_barrier_ev": 1.801, "percent_with_a_gap": 80.0}, "partly_crystallised": false, "strongest_bragg_peak_of_the_cations": 0.216, "mean_atom_of_the_channel_faces": {"bonds_to_insulator_anions": 1.938, "bonds_to_insulator_cations": 0.0, "bonds_along_the_face": 0.0, "share_with_under_four_bonds": 0.062}, "largest_force_left_ev_angstrom": 0.425, "quench_ps": 14.1, "structure_from_learned_potential": {"lattice_angstrom": [[11.336, 0.0, 0.0], [0.0, 11.336, 0.0], [0.0, 0.0, 38.315]], "sites_fractional": [["Ga", 0.015, 0.0207, 0.3697], ["Ga", 0.2193, 0.2416, 0.3736], ["Ga", 0.9614, 0.4772, 0.3764], ["Ga", 0.2779, 0.7749, 0.3708], ["Ga", 0.4704, 0.9742, 0.3568], ["Ga", 0.748, 0.2625, 0.371], ["Ga", 0.5192, 0.5211, 0.3725], ["Ga", 0.7339, 0.7202, 0.3759], ["As", 0.117, 0.383, 0.3366], ["As", 0.3713, 0.1409, 0.3336], ["As", 0.1243, 0.8731, 0.3346], ["As", 0.3804, 0.6296, 0.3343], ["As", 0.6225, 0.3813, 0.3332], ["As", 0.8721, 0.1291, 0.3342], ["As", 0.6363, 0.8697, 0.3347], ["As", 0.872, 0.6229, 0.3356], ["Ga", 0.9995, 0.2517, 0.2969], ["Ga", 0.2473, 0.0011, 0.2968], ["Ga", 0.0003, 0.7488, 0.2972], ["Ga", 0.2508, 0.503, 0.2976], ["Ga", 0.5033, 0.2548, 0.2958], ["Ga", 0.7539, 0.0024, 0.2962], ["Ga", 0.5022, 0.7502, 0.2957], ["Ga", 0.7501, 0.5008, 0.2963], ["As", 0.125, 0.125, 0.2589], ["As", 0.375, 0.375, 0.2589], ["As", 0.125, 0.625, 0.2589], ["As", 0.375, 0.875, 0.2589], ["As", 0.625, 0.125, 0.2589], ["As", 0.875, 0.375, 0.2589], ["As", 0.625, 0.625, 0.2589], ["As", 0.875, 0.875, 0.2589], ["Ga", 0.0, 0.0, 0.2219], ["Ga", 0.25, 0.25, 0.2219], ["Ga", 0.0, 0.5, 0.2219], ["Ga", 0.25, 0.75, 0.2219], ["Ga", 0.5, 0.0, 0.2219], ["Ga", 0.75, 0.25, 0.2219], ["Ga", 0.5, 0.5, 0.2219], ["Ga", 0.75, 0.75, 0.2219], ["As", 0.125, 0.375, 0.1849], ["As", 0.375, 0.125, 0.1849], ["As", 0.125, 0.875, 0.1849], ["As", 0.375, 0.625, 0.1849], ["As", 0.625, 0.375, 0.1849], ["As", 0.875, 0.125, 0.1849], ["As", 0.625, 0.875, 0.1849], ["As", 0.875, 0.625, 0.1849], ["Ga", 0.0, 0.25, 0.1479], ["Ga", 0.25, 0.0, 0.1479], ["Ga", 0.0, 0.75, 0.1479], ["Ga", 0.25, 0.5, 0.1479], ["Ga", 0.5, 0.25, 0.1479], ["Ga", 0.75, 0.0, 0.1479], ["Ga", 0.5, 0.75, 0.1479], ["Ga", 0.75, 0.5, 0.1479], ["As", 0.125, 0.125, 0.111], ["As", 0.375, 0.375, 0.111], ["As", 0.125, 0.625, 0.111], ["As", 0.375, 0.875, 0.111], ["As", 0.625, 0.125, 0.111], ["As", 0.875, 0.375, 0.111], ["As", 0.625, 0.625, 0.111], ["As", 0.875, 0.875, 0.111], ["Ga", 0.0014, 0.0025, 0.0728], ["Ga", 0.2542, 0.2468, 0.0737], ["Ga", 0.0068, 0.5001, 0.0729], ["Ga", 0.2494, 0.7477, 0.0727], ["Ga", 0.498, 0.0005, 0.0751], ["Ga", 0.7581, 0.2481, 0.0739], ["Ga", 0.5048, 0.4961, 0.0748], ["Ga", 0.7518, 0.7517, 0.0748], ["As", 0.145, 0.3777, 0.0344], ["As", 0.3838, 0.1249, 0.0361], ["As", 0.1322, 0.8861, 0.0334], ["As", 0.3806, 0.6156, 0.0373], ["As", 0.6397, 0.3774, 0.0378], ["As", 0.8894, 0.1378, 0.0343], ["As", 0.6279, 0.884, 0.0396], ["As", 0.8868, 0.6389, 0.037], ["Ga", 0.0467, 0.2437, 0.9953], ["Ga", 0.2561, 0.0255, 0.9943], ["Ga", 0.9679, 0.8017, 0.9991], ["Ga", 0.3124, 0.4501, 0.9964], ["Ga", 0.5243, 0.241, 0.002], ["Ga", 0.7413, 0.0204, 0.0034], ["Ga", 0.5264, 0.735, 0.0069], ["Ga", 0.7464, 0.5261, 0.0035], ["O", 0.6924, 0.6823, 0.737], ["O", 0.4329, 0.7481, 0.4842], ["O", 0.4822, 0.4796, 0.8811], ["O", 0.6717, 0.6415, 0.6485], ["Sr", 0.4425, 0.3291, 0.8364], ["O", 0.5049, 0.3216, 0.4827], ["Sr", 0.2048, 0.2847, 0.5904], ["Sr", 0.2612, 0.477, 0.8962], ["O", 0.6354, 0.3387, 0.8097], ["Sr", 0.9593, 0.8109, 0.5255], ["Sr", 0.7215, 0.9814, 0.5559], ["Sr", 0.1379, 0.0495, 0.539], ["Sr", 0.8915, 0.2029, 0.5943], ["O", 0.4387, 0.4532, 0.4077], ["O", 0.9289, 0.8116, 0.7356], ["O", 0.2463, 0.2849, 0.4186], ["O", 0.0099, 0.8006, 0.8346], ["O", 0.3915, 0.7921, 0.6487], ["O", 0.4628, 0.7611, 0.9646], ["O", 0.9986, 0.5431, 0.4196], ["Sr", 0.4671, 0.2411, 0.4243], ["O", 0.353, 0.089, 0.4654], ["O", 0.2993, 0.9576, 0.9535], ["O", 0.8674, 0.084, 0.9039], ["Sr", 0.2808, 0.563, 0.7513], ["O", 0.6216, 0.3037, 0.6484], ["O", 0.5408, 0.7909, 0.815], ["Sr", 0.7756, 0.7258, 0.9438], ["Sr", 0.5408, 0.2904, 0.591], ["Sr", 0.2209, 0.5026, 0.4159], ["Sr", 0.0504, 0.4684, 0.6635], ["Sr", 0.0021, 0.0102, 0.9426], ["O", 0.0183, 0.754, 0.9547], ["Sr", 0.2158, 0.7146, 0.676], ["Sr", 0.231, 0.6907, 0.5102], ["O", 0.8489, 0.3706, 0.3911], ["O", 0.0321, 0.6856, 0.6432], ["O", 0.4339, 0.3562, 0.9778], ["Sr", 0.1192, 0.7823, 0.8884], ["O", 0.7894, 0.594, 0.8169], ["O", 0.2484, 0.4979, 0.4786], ["Sr", 0.8848, 0.6071, 0.7553], ["Sr", 0.1024, 0.8103, 0.7698], ["Sr", 0.685, 0.1297, 0.8795], ["Sr", 0.5959, 0.5465, 0.7776], ["O", 0.2213, 0.7234, 0.4122], ["Sr", 0.0328, 0.4385, 0.4928], ["O", 0.4408, 0.1522, 0.6989], ["O", 0.6264, 0.6173, 0.3966], ["O", 0.3658, 0.3856, 0.6169], ["O", 0.1429, 0.1283, 0.9778], ["Sr", 0.5014, 0.0008, 0.8177], ["Sr", 0.5076, 0.1095, 0.5097], ["Sr", 0.5119, 0.5699, 0.9361], ["O", 0.8901, 0.5181, 0.6986], ["O", 0.9879, 0.199, 0.8229], ["Sr", 0.6589, 0.1161, 0.6771], ["O", 0.6944, 0.2022, 0.5477], ["Sr", 0.9956, 0.5904, 0.8327], ["Sr", 0.8609, 0.7192, 0.6802], ["O", 0.8389, 0.369, 0.4851], ["O", 0.3441, 0.1852, 0.5498], ["O", 0.0827, 0.2173, 0.4984], ["O", 0.39, 0.8866, 0.388], ["Sr", 0.9889, 0.273, 0.8845], ["Sr", 0.631, 0.7815, 0.4592], ["Sr", 0.5359, 0.6949, 0.6972], ["Sr", 0.7836, 0.4996, 0.4397], ["Sr", 0.7974, 0.5828, 0.5948], ["O", 0.2263, 0.2877, 0.869], ["O", 0.4774, 0.0518, 0.8787], ["O", 0.6073, 0.9005, 0.6919], ["Sr", 0.019, 0.7776, 0.427], ["O", 0.6989, 0.127, 0.7419], ["O", 0.3795, 0.1675, 0.7964], ["O", 0.642, 0.7205, 0.8976], ["O", 0.7317, 0.0162, 0.827], ["O", 0.6563, 0.5985, 0.4863], ["Sr", 0.4711, 0.8693, 0.9125], ["O", 0.1158, 0.9942, 0.8906], ["O", 0.2868, 0.7823, 0.732], ["O", 0.0341, 0.6126, 0.5282], ["O", 0.7016, 0.9801, 0.4822], ["O", 0.1283, 0.8399, 0.5671], ["O", 0.0594, 0.5448, 0.8915], ["Sr", 0.6969, 0.455, 0.6837], ["Sr", 0.2945, 0.2884, 0.4946], ["Sr", 0.5157, 0.2434, 0.7511], ["O", 0.9691, 0.988, 0.4148], ["O", 0.8053, 0.5031, 0.9592], ["O", 0.9908, 0.3006, 0.9538], ["Sr", 0.3996, 0.3504, 0.6768], ["Sr", 0.9758, 0.9235, 0.6063], ["O", 0.6405, 0.6368, 0.9879], ["Sr", 0.7304, 0.8987, 0.7446], ["O", 0.812, 0.784, 0.5789], ["Sr", 0.6434, 0.852, 0.626], ["O", 0.1442, 0.1049, 0.3821], ["O", 0.39, 0.5022, 0.8031], ["Sr", 0.1864, 0.2443, 0.8098], ["O", 0.0104, 0.4134, 0.6037], ["O", 0.5349, 0.8855, 0.5714], ["Sr", 0.1141, 0.6226, 0.5852], ["O", 0.8436, 0.9041, 0.9812], ["Sr", 0.7276, 0.7878, 0.8397], ["O", 0.121, 0.8682, 0.4791], ["O", 0.6641, 0.1804, 0.4033], ["Sr", 0.4231, 0.6561, 0.8453], ["Sr", 0.4556, 0.5735, 0.612], ["Sr", 0.2837, 0.1108, 0.9035], ["O", 0.6112, 0.5104, 0.5722], ["Sr", 0.2569, 0.745, 0.9642], ["O", 0.7935, 0.7841, 0.4161], ["Sr", 0.7817, 0.2894, 0.9501], ["O", 0.7796, 0.0288, 0.6236], ["O", 0.2504, 0.5249, 0.9584], ["O", 0.0845, 0.1157, 0.6003], ["Sr", 0.3349, 0.8653, 0.5904], ["Sr", 0.7888, 0.2002, 0.7936], ["O", 0.3175, 0.715, 0.899], ["O", 0.3411, 0.6657, 0.5676], ["Sr", 0.7628, 0.0039, 0.4203], ["O", 0.7799, 0.3203, 0.8903], ["Sr", 0.6675, 0.4014, 0.518], ["Sr", 0.9551, 0.0049, 0.8483], ["Sr", 0.693, 0.4712, 0.8602], ["Sr", 0.4608, 0.5336, 0.4648], ["Sr", 0.4012, 0.9495, 0.6988], ["Sr", 0.5418, 0.6997, 0.5386], ["O", 0.9255, 0.0261, 0.5457], ["O", 0.6431, 0.139, 0.981], ["O", 0.244, 0.5119, 0.6899], ["O", 0.5229, 0.4587, 0.7226], ["Sr", 0.1354, 0.1055, 0.4454], ["Sr", 0.8569, 0.1621, 0.4997], ["Sr", 0.3212, 0.8826, 0.45], ["Sr", 0.0217, 0.5184, 0.9519], ["O", 0.0929, 0.6035, 0.778]]}, "structure_after_r2scan": {"lattice_angstrom": [[11.336, 0.0, 0.0], [0.0, 11.336, 0.0], [0.0, 0.0, 38.315]], "sites_fractional": [["Ga", 0.0066, 0.0133, 0.3676], ["Ga", 0.2106, 0.2342, 0.3734], ["Ga", 0.947, 0.4686, 0.3761], ["Ga", 0.2691, 0.7703, 0.3697], ["Ga", 0.465, 0.972, 0.3581], ["Ga", 0.7343, 0.2523, 0.3696], ["Ga", 0.5078, 0.514, 0.3729], ["Ga", 0.7235, 0.717, 0.3748], ["As", 0.1105, 0.3798, 0.3366], ["As", 0.3661, 0.1372, 0.3335], ["As", 0.1205, 0.8705, 0.3329], ["As", 0.3748, 0.6259, 0.3339], ["As", 0.6147, 0.3789, 0.3326], ["As", 0.8662, 0.1265, 0.3331], ["As", 0.6292, 0.8683, 0.334], ["As", 0.8668, 0.6207, 0.3354], ["Ga", 0.9966, 0.2491, 0.2969], ["Ga", 0.2452, 0.999, 0.2965], ["Ga", 0.9966, 0.7446, 0.297], ["Ga", 0.2464, 0.4991, 0.2978], ["Ga", 0.4992, 0.2507, 0.2958], ["Ga", 0.7499, 0.9992, 0.296], ["Ga", 0.4983, 0.7468, 0.2958], ["Ga", 0.7463, 0.4976, 0.2966], ["As", 0.125, 0.125, 0.2589], ["As", 0.375, 0.375, 0.2589], ["As", 0.125, 0.625, 0.2589], ["As", 0.375, 0.875, 0.2589], ["As", 0.625, 0.125, 0.2589], ["As", 0.875, 0.375, 0.2589], ["As", 0.625, 0.625, 0.2589], ["As", 0.875, 0.875, 0.2589], ["Ga", 0.0, 0.0, 0.2219], ["Ga", 0.25, 0.25, 0.2219], ["Ga", 0.0, 0.5, 0.2219], ["Ga", 0.25, 0.75, 0.2219], ["Ga", 0.5, 0.0, 0.2219], ["Ga", 0.75, 0.25, 0.2219], ["Ga", 0.5, 0.5, 0.2219], ["Ga", 0.75, 0.75, 0.2219], ["As", 0.125, 0.375, 0.1849], ["As", 0.375, 0.125, 0.1849], ["As", 0.125, 0.875, 0.1849], ["As", 0.375, 0.625, 0.1849], ["As", 0.625, 0.375, 0.1849], ["As", 0.875, 0.125, 0.1849], ["As", 0.625, 0.875, 0.1849], ["As", 0.875, 0.625, 0.1849], ["Ga", 0.0, 0.25, 0.1479], ["Ga", 0.25, 0.0, 0.1479], ["Ga", 0.0, 0.75, 0.1479], ["Ga", 0.25, 0.5, 0.1479], ["Ga", 0.5, 0.25, 0.1479], ["Ga", 0.75, 0.0, 0.1479], ["Ga", 0.5, 0.75, 0.1479], ["Ga", 0.75, 0.5, 0.1479], ["As", 0.125, 0.125, 0.111], ["As", 0.375, 0.375, 0.111], ["As", 0.125, 0.625, 0.111], ["As", 0.375, 0.875, 0.111], ["As", 0.625, 0.125, 0.111], ["As", 0.875, 0.375, 0.111], ["As", 0.625, 0.625, 0.111], ["As", 0.875, 0.875, 0.111], ["Ga", 0.9988, 0.0036, 0.0728], ["Ga", 0.2527, 0.2474, 0.0734], ["Ga", 0.0055, 0.501, 0.0726], ["Ga", 0.2482, 0.7473, 0.0726], ["Ga", 0.4973, 0.0005, 0.0747], ["Ga", 0.7566, 0.2491, 0.0736], ["Ga", 0.5028, 0.4968, 0.0747], ["Ga", 0.7492, 0.7534, 0.0744], ["As", 0.1418, 0.3781, 0.0341], ["As", 0.3785, 0.1223, 0.0358], ["As", 0.1248, 0.8825, 0.0336], ["As", 0.3756, 0.6128, 0.0369], ["As", 0.635, 0.3766, 0.0373], ["As", 0.8848, 0.1364, 0.0335], ["As", 0.6222, 0.8807, 0.0383], ["As", 0.8816, 0.6377, 0.0365], ["Ga", 0.0426, 0.2445, 0.9947], ["Ga", 0.2451, 0.0212, 0.9951], ["Ga", 0.9574, 0.8002, 0.9982], ["Ga", 0.3062, 0.4486, 0.9949], ["Ga", 0.5177, 0.2399, 0.0016], ["Ga", 0.7344, 0.0188, 0.0023], ["Ga", 0.5179, 0.732, 0.005], ["Ga", 0.7385, 0.5278, 0.0027], ["O", 0.6487, 0.6531, 0.7308], ["O", 0.4099, 0.7342, 0.4839], ["O", 0.4558, 0.481, 0.8774], ["O", 0.6226, 0.6271, 0.6454], ["Sr", 0.3959, 0.3388, 0.8313], ["O", 0.4731, 0.3076, 0.4858], ["Sr", 0.1764, 0.257, 0.5952], ["Sr", 0.2392, 0.4851, 0.8933], ["O", 0.5941, 0.3284, 0.8059], ["Sr", 0.9213, 0.7933, 0.5236], ["Sr", 0.6893, 0.9654, 0.5554], ["Sr", 0.1012, 0.0345, 0.5394], ["Sr", 0.8498, 0.1832, 0.6015], ["O", 0.432, 0.4459, 0.409], ["O", 0.8722, 0.7984, 0.7368], ["O", 0.2349, 0.2773, 0.4185], ["O", 0.9469, 0.7979, 0.8412], ["O", 0.3466, 0.7795, 0.6472], ["O", 0.4491, 0.7557, 0.9632], ["O", 0.9824, 0.5316, 0.4194], ["Sr", 0.4506, 0.2275, 0.4272], ["O", 0.3315, 0.0765, 0.4654], ["O", 0.2837, 0.9535, 0.9537], ["O", 0.8464, 0.094, 0.9114], ["Sr", 0.2312, 0.5721, 0.7525], ["O", 0.6562, 0.2734, 0.6453], ["O", 0.5324, 0.807, 0.8075], ["Sr", 0.7629, 0.7213, 0.9411], ["Sr", 0.5311, 0.2754, 0.5963], ["Sr", 0.2052, 0.4943, 0.416], ["Sr", 0.0068, 0.4642, 0.6624], ["Sr", 0.9943, 0.0098, 0.9438], ["O", 0.0109, 0.7571, 0.9536], ["Sr", 0.1636, 0.712, 0.6739], ["Sr", 0.2002, 0.6797, 0.5096], ["O", 0.8346, 0.3613, 0.3896], ["O", 0.978, 0.6766, 0.6394], ["O", 0.4268, 0.3525, 0.9768], ["Sr", 0.0957, 0.784, 0.8877], ["O", 0.7527, 0.5843, 0.815], ["O", 0.2198, 0.4852, 0.4784], ["Sr", 0.8444, 0.5919, 0.7546], ["Sr", 0.0473, 0.8149, 0.7677], ["Sr", 0.652, 0.1284, 0.8896], ["Sr", 0.5595, 0.5246, 0.7731], ["O", 0.2052, 0.7151, 0.4096], ["Sr", 0.0027, 0.4236, 0.4899], ["O", 0.4133, 0.1404, 0.6947], ["O", 0.6179, 0.6116, 0.3943], ["O", 0.3489, 0.3605, 0.6208], ["O", 0.1393, 0.1296, 0.9769], ["Sr", 0.4871, 0.0114, 0.8198], ["Sr", 0.4651, 0.0904, 0.5151], ["Sr", 0.496, 0.5661, 0.9336], ["O", 0.8483, 0.5086, 0.6974], ["O", 0.9475, 0.1877, 0.8253], ["Sr", 0.6336, 0.0913, 0.6797], ["O", 0.6645, 0.1875, 0.5497], ["Sr", 0.9574, 0.5881, 0.8342], ["Sr", 0.8036, 0.7132, 0.6812], ["O", 0.8071, 0.352, 0.4833], ["O", 0.2921, 0.1584, 0.549], ["O", 0.0499, 0.199, 0.4956], ["O", 0.3822, 0.8799, 0.3875], ["Sr", 0.9622, 0.2744, 0.8851], ["Sr", 0.6088, 0.7676, 0.4577], ["Sr", 0.4861, 0.6742, 0.6933], ["Sr", 0.7567, 0.4851, 0.4386], ["Sr", 0.7579, 0.5725, 0.596], ["O", 0.201, 0.2882, 0.869], ["O", 0.4467, 0.0554, 0.8815], ["O", 0.5617, 0.879, 0.6909], ["Sr", 0.0012, 0.7657, 0.4257], ["O", 0.6471, 0.0905, 0.748], ["O", 0.3475, 0.1599, 0.7958], ["O", 0.6186, 0.72, 0.8958], ["O", 0.6993, 0.0224, 0.8369], ["O", 0.6318, 0.5837, 0.4852], ["Sr", 0.4466, 0.869, 0.9122], ["O", 0.0988, 0.0071, 0.8871], ["O", 0.2243, 0.7853, 0.7295], ["O", 0.0022, 0.5975, 0.5252], ["O", 0.6837, 0.9631, 0.4818], ["O", 0.091, 0.8199, 0.5647], ["O", 0.0387, 0.5547, 0.8918], ["Sr", 0.6594, 0.4396, 0.6821], ["Sr", 0.261, 0.2744, 0.4953], ["Sr", 0.4809, 0.2231, 0.7498], ["O", 0.9567, 0.9749, 0.4114], ["O", 0.8003, 0.5026, 0.959], ["O", 0.9866, 0.3037, 0.9536], ["Sr", 0.3374, 0.3398, 0.6814], ["Sr", 0.938, 0.8991, 0.6051], ["O", 0.6313, 0.6348, 0.9856], ["Sr", 0.6614, 0.8649, 0.7489], ["O", 0.7585, 0.762, 0.5717], ["Sr", 0.5922, 0.8399, 0.625], ["O", 0.1346, 0.0979, 0.3806], ["O", 0.3643, 0.5241, 0.8007], ["Sr", 0.1553, 0.1749, 0.8197], ["O", 0.9981, 0.395, 0.6033], ["O", 0.4925, 0.8828, 0.5685], ["Sr", 0.0769, 0.6011, 0.5827], ["O", 0.8345, 0.9009, 0.9801], ["Sr", 0.7107, 0.7838, 0.8395], ["O", 0.0992, 0.8566, 0.4768], ["O", 0.6452, 0.1669, 0.3999], ["Sr", 0.4183, 0.6678, 0.8431], ["Sr", 0.4183, 0.5546, 0.6103], ["Sr", 0.2648, 0.1222, 0.9087], ["O", 0.5776, 0.4925, 0.5723], ["Sr", 0.243, 0.7425, 0.9642], ["O", 0.7767, 0.78, 0.4155], ["Sr", 0.776, 0.2872, 0.9521], ["O", 0.7431, 0.9957, 0.6244], ["O", 0.2461, 0.5235, 0.9566], ["O", 0.0468, 0.0908, 0.6033], ["Sr", 0.2941, 0.8485, 0.5884], ["Sr", 0.751, 0.1826, 0.796], ["O", 0.2972, 0.7179, 0.8956], ["O", 0.3091, 0.6488, 0.5659], ["Sr", 0.7512, 0.9964, 0.4214], ["O", 0.7516, 0.3203, 0.8917], ["Sr", 0.6399, 0.3849, 0.5187], ["Sr", 0.9094, 0.0052, 0.855], ["Sr", 0.6593, 0.454, 0.8561], ["Sr", 0.4339, 0.5182, 0.4681], ["Sr", 0.3584, 0.9399, 0.697], ["Sr", 0.5203, 0.6915, 0.5388], ["O", 0.8925, 0.005, 0.5461], ["O", 0.6337, 0.1365, 0.9799], ["O", 0.1976, 0.5109, 0.6905], ["O", 0.4819, 0.4322, 0.7194], ["Sr", 0.1149, 0.0899, 0.4447], ["Sr", 0.8277, 0.1479, 0.502], ["Sr", 0.301, 0.87, 0.4497], ["Sr", 0.0128, 0.5206, 0.9524], ["O", 0.0469, 0.6123, 0.7789]]}, "definitions": "The barrier for holes is the channel's valence edge less the insulator's, and that for electrons is the insulator's conduction edge less the channel's. By our own rule, the glass's valence edge passes over one filled level for every 20 anions, which in oxides usually puts it 0.2 to 0.7 eV under the highest, and with nitrogen can put it further. Its conduction edge passes over up to as many empty levels that are spread over fewer than ten atoms.", "run_times": ["r²SCAN and HSE06 on the channel's crystal in our DFT code (8 atoms): 46 s on 16 vCPUs (Intel Xeon).", "melt, quench and vibrations of the glass with PET-MAD, 6 runs (100 atoms): 852 to 1,405 s each on 4 vCPUs (AMD EPYC, Intel Xeon).", "r²SCAN relaxation of the glass in our DFT code, 6 runs (100 atoms): 129 to 1,080 s each on 16 vCPUs (AMD EPYC, Intel Xeon).", "levels of the glass in our DFT code, once with HSE06 and twice with dielectric-dependent PBE0, 6 runs (100 atoms): 289 to 394 s each on 16 vCPUs (AMD EPYC, Intel Xeon).", "melt and quench of the insulator on the channel with PET-MAD, 10 runs (226 atoms): 656 to 1,716 s each on 16 vCPUs (AMD EPYC, Intel Xeon).", "r²SCAN relaxation of the stack in our DFT code, 10 runs (226 atoms): 315 to 795 s each on 16 vCPUs (Intel Xeon)."]}